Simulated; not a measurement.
{"formula": "K3Ce2ZrSe6", "space_group": "C2/m", "property": "refractive index and optical absorption", "method": {"name": "r²SCAN+rVV10 by independent particles, moved to HSE06's gap, without excitons, local fields, phonons or spin–orbit coupling", "program": "dft", "known_error": "We have no test on magnets, and in our tests on 54 other crystals with direct gaps over 1.2 eV, it missed the refractive index measured below the gap by 3% on average."}, "notes": ["Spin–orbit coupling, which is left out, splits a partly filled f shell, and may change the gap and this spectrum markedly.", "The onsets share the error of HSE06's gap. We have no test on such magnets, and in our tests on 44 magnetic insulators of 3d metals HSE06 missed the measured gap by 0.7 eV on average.", "The remaining notes are on the crystal's structure and ground state.", "r²SCAN leaves the 4f electron of trivalent Ce at the Fermi level, which can make an insulator a metal. A partly filled 4f shell has several states in r²SCAN, and a calculation can end in one that is up to 0.1 eV per atom above the lowest.", "Beside the open 4f shell of trivalent Ce, Eu or Yb, the gap in r²SCAN+rVV10 usually opens at the 4f levels, and was 4 to 8 times too narrow in our tests on five oxides.", "r²SCAN+rVV10 can choose the wrong magnetic order, or give one to a crystal that really has none."], "caution": "Some of these results are doubtful; see the notes after them.", "structure": {"cell": {"a": 7.378, "b": 12.601, "c": 7.943, "beta": 107.51}, "sites": [["K", "2a", 0, 0, 0], ["K", "4g", 0, 0.3304, 0], ["Ce", "4h", 0, 0.1707, 0.5], ["Zr", "2d", 0, 0.5, 0.5], ["Se", "4i", 0.2584, 0, 0.706], ["Se", "8j", 0.2304, 0.343, 0.7123]], "relaxed_in": "r²SCAN+rVV10", "starting_structure": "a calculated one from the Alexandria database"}, "values": {"refractive_index_at_long_wavelengths": 2.62, "electronic_permittivity": 6.84, "refractive_index_at_589_nm": 2.27, "refractive_index_at_589_nm_by_polarisation": {"along b": 2.01, "at 36° from c": 2.33, "at 18° from a": 2.46}, "birefringence_at_long_wavelengths": 0.541, "birefringence_at_589_nm": 0.45, "abbe_number": null, "onset_of_direct_absorption_at_1_per_μm_eV": 0.7, "onset_above_band_gap_eV": 0.09, "onset_of_direct_absorption_at_10_per_μm_eV": 1.28, "direct_absorption_at_589_nm_per_μm": 4.1, "efficiency_of_an_ideal_solar_cell_0.5_μm_thick_by_direct_absorption_percent": 16.7}, "ground_state": {"method": "r²SCAN+rVV10", "program": "dft", "energy_above_hull_meV_per_atom": 36, "magnetic_order": "antiferromagnetic"}, "notes_on_the_results": {"notes": ["Every transition is moved up by 0.45 eV, which makes the least direct gap 0.62 eV, as in HSE06. That is also its band gap, to within 0.02 eV.", "The transition across r²SCAN+rVV10's least direct gap is forbidden or nearly so: its Kane energy 2|p|²/m is under 0.01 eV. The first transition at that point whose mean Kane energy is 1 eV or more lies 2.54 eV higher.", "Some polarisation reaches 1 per μm at 0.66 eV, and at 1.18 eV all of them do, a spread of 0.52 eV. The first polarisation lies at 14° from a and the last at 35° from c, 24° apart. In between, the strongest absorption falls back to 1.3 per μm, at 0.88 eV.", "Up to 8 eV, the mean ε₂, smoothed by 0.1 eV, has 5 peaks, of which the lowest in energy and the most prominent are 4.1 at 1.4 eV, 6.4 at 3.6 eV, 5.4 at 4.6 eV and 6.8 at 7.1 eV.", "Light of 589 nm lies above the direct gap, so the index there is the real part of a complex one, which we haven't tested and which can change fast with the wavelength. The mean index rises by 0.1278 from 656 to 486 nm, for an Abbe number of 10.0, which doesn't count, since the crystal absorbs at or near those wavelengths.", "Sunlight (AM1.5G) offers 62.0 mA/cm² above the band gap of 0.61 eV, of which a film 500 nm thick on a mirror, with no reflection at its front, absorbs 54.5. With only the radiative loss of a perfect absorber with that gap, a film's efficiency would be 16.7%. That is as uncertain as the absorption near the edge.", "The shift exceeds the gap that it corrects, so the strength of the absorption near the edge is uncertain. Where that absorption is strong, the index is uncertain too, even at long wavelengths. In a magnet one shift for all transitions is crude, and those within an ion's own shell, which colour many such crystals, are missing. r²SCAN+rVV10 misplaces the f levels of Ce, so the transitions from or to them are unreliable."]}, "run_times": {"this_property": ["HSE06 single point with band energies, with its SCF unconverged, 2 runs (24 atoms, 12 k-points, spin-polarised): 3.7 min (bands at 4 k-points) and 6.5 min (bands at 7 k-points) on 32 vCPUs (Intel Xeon).", "HSE06 single point with band energies, 3 runs (24 atoms, 12 k-points, spin-polarised): from 17 min (bands at 4 k-points) to 36 min (bands at 7 k-points) on 32 vCPUs (Intel Xeon), summing to 72 min.", "PBEsol+U single point, 2 runs (24 atoms, 4 k-points, spin-polarised): 62 s to 2.2 min each on 4 vCPUs (Intel Xeon).", "PBEsol+U search for the lowest filling of the orbitals (24 atoms, 4 k-points, spin-polarised, light settings): 2.4 min on 4 vCPUs (Intel Xeon).", "r²SCAN+rVV10 single point with independent-particle optics, 2 runs (24 atoms, 144 k-points, spin-polarised): 5.8 min (1 k-point for the optics, 89 empty bands) and 2.9 h (182 empty bands, k·p interpolation between the k-points) on 16 vCPUs (Intel Xeon).", "Together these used 91 vCPU-hours."]}}